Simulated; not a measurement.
{"formula": "LaMg4Zn", "space_group": "P-62m", "property": "orbital make-up of the electronic states", "method": {"name": "r²SCAN, with Löwdin's projections of the states", "program": "our DFT code", "known_error": "In our tests on 61 crystals, our DFT code and VASP agreed within 0.05 eV on a centre and 1 point on a share nine times in ten, but another choice of orbitals often changes a share by 10 to 60% of itself, and typically moves a centre by 0.1 eV, or by 0.3 for an early metal's d and 0.7 for a metal's p."}, "notes": ["Our DFT code projects the states on free atoms' orbitals, made orthogonal by Löwdin's method, and our own script averages over energy, so counts and shares are approximate.", "A shell's centre is the mean energy of the middle 80% of its filled states, over all its element's atoms, and its marks are the means around their 10% and 90% points. Its count includes its share of the bonds, so a formally empty shell has one too.", "In our tests against measurement (in arXiv:1505.05245 and arXiv:2007.11150), r²SCAN put the d states of Zn and Cd 1.6 to 3.2 eV too high.", "Energies are from the Fermi level, and states are counted down to −12 eV, or −17 for La 5d and Zn 3d. A shell may have gaps between its marks, so its centre is a mean and needn't be a level. Weight in a distant band can pull a mark far out, and the centre too.", "Densities of states are of both spins, and are converged to about 5%, except beside narrow peaks and in dips. Those at the Fermi level are averaged over about 0.1 eV, so beside a steep edge they take in its tail.", "The d shell of La is wide enough to take in part of the neighbours' states, so its weight in the filled states and at the Fermi level can be too high.", "The f shell of La is empty in the free atom, so its count is mixed in from other states, and its weight in the filled states and at the Fermi level depends much on the projection."], "caution": "Some of these results are doubtful; see the notes after them.", "structure": {"cell": {"a": 10.342, "c": 4.647}, "sites": [["La", "3f", 0.4026, 0, 0], ["Mg", "3f", 0.7405, 0, 0], ["Mg", "3g", 0.1674, 0, 0.5], ["Mg", "6k", 0.1819, 0.7033, 0.5], ["Zn", "1a", 0, 0, 0], ["Zn", "2c", "1/3", "2/3", 0]], "relaxed_in": "r²SCAN", "starting_structure": "a guess, made by putting other elements into another crystal's structure, and relaxing or resizing it with learned potentials"}, "values": {"filled_shells": {"La 5d": {"electrons_per_atom": 3.3, "centre_eV": -1.27, "lower_mark_eV": -3.6, "upper_mark_eV": -0.2}, "La 4f": {"electrons_per_atom": 0.1, "centre_eV": -0.86, "lower_mark_eV": -2.9, "upper_mark_eV": -0.1}, "Zn 3d": {"electrons_per_atom": 10.0, "centre_eV": -7.43, "lower_mark_eV": -7.5, "upper_mark_eV": -7.3}}, "states_at_the_fermi_level_per_eV_per_atom": 0.38, "mean_states_per_eV_per_atom_in_ranges_from_the_fermi_level": {"−1.5 to 0 eV": 0.56, "−0.3 to 0 eV": 0.55, "0 to 0.3 eV": 0.41, "0 to 1.5 eV": 0.51}, "shares_at_the_fermi_level_percent": {"La 5d": 46, "La 4f": 4, "the rest": 50}, "states_at_the_fermi_level_per_eV_per_atom_of_its_element": {"La 5d": 1.05, "La 4f": 0.081, "Zn 3d": 0.004}}, "ground_state": {"method": "r²SCAN", "program": "our DFT code", "energy_above_hull_meV_per_atom": 2, "magnetic_order": "none"}, "notes_on_the_results": {"notes": ["Within 1.5 eV of the Fermi level the density of states, per eV and atom and averaged over about 0.1 eV, is highest (0.80) at −0.40 eV. It stays above half of that from −1.38 to −0.03 eV. Within 1.5 eV of the Fermi level it is lowest (0.31) at the lower end of that range.", "The rest of the states lies in shells that aren't named, such as most elements' outer s, or in no orbital, as between the atoms. At the Fermi level it is so large that the named shells are a poor description. Most metals' empty p shells aren't projected on, so their neighbours' counts and shares take in part of that weight.", "The remaining notes are on the crystal's structure and ground state.", "Learned potentials relaxed some other structures of this formula and put them higher, and DFT didn't calculate them, so one may still be lower."]}, "run_times": {"this_property": ["Our DFT code, r²SCAN single point with density of states (18 atoms, 128 k-points, 896-point k-mesh for the density of states): 54 s on 16 vCPUs (AMD EPYC)."]}}